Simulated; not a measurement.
{"formula": "CaAg2F5", "space_group": "Pbcn", "property": "band gap", "method": {"name": "HSE06, without phonons or spin–orbit coupling", "program": "dft", "known_error": "In our tests HSE06 and r²SCAN disagreed on which magnets are half-metals, as on Co₂MnSi and Co₂FeSi, and we have no test of one spin's gap against measurement."}, "notes": ["HSE06 exaggerates a metal's splitting of the spins, and can make a half-metal of one that really has no such gap, or no moments.", "The calculation keeps the crystal's symmetry, so it could miss a gap that needs orbitals or charges to order, or atoms to pair.", "The remaining notes are on the crystal's structure and ground state.", "Without a U, r²SCAN can turn an insulating oxide or halide with moments into a metal.", "r²SCAN can give a metal moments that are too large, or that the real one lacks, and can choose the wrong order."], "values": {"band_gap_eV": 0.0, "gap_of_one_spin_eV": 4.39, "sizes_of_the_largest_moments_within_atomic_spheres_μB": {"Ag": 0.32, "F": 0.13}}, "structure": {"cell": {"a": 8.19, "b": 11.057, "c": 5.487}, "sites": [["Ag", "8d", 0.1637, 0.1152, 0.0886], ["Ca", "4c", 0, 0.403, 0.25], ["F", "4c", 0, -0.0219, 0.25], ["F", "8d", 0.157, 0.4604, 0.9346], ["F", "8d", 0.1733, 0.263, 0.3848]], "relaxed_in": "r²SCAN", "starting_structure": "a calculated one from the Alexandria database"}, "ground_state": {"method": "r²SCAN", "program": "dft", "energy_above_hull_meV_per_atom": 125, "band_gap_eV": 0.0, "magnetic_order": "ferromagnetic"}, "notes_on_the_results": {"notes": ["The bands touch, cross or nearly do, so any gap is under 0.05 eV.", "The band edges aren't followed once the gap has closed, so how far the bands overlap or have crossed is unknown.", "It is a half-metal in HSE06: the majority spin has a gap of 4.39 eV, with the Fermi level about 1.2 eV above the gap's lower edge.", "In r²SCAN it is a half-metal too."]}, "run_times": {"this_property": ["HSE06 single point with band energies, 2 runs (32 atoms, 32 k-points, bands at 4 k-points, spin-polarised): 2.7 to 3.0 min each on 32 vCPUs (Intel Xeon).", "PBEsol+U single point, 2 runs (32 atoms, 8 k-points, spin-polarised): 27 to 33 s each on 4 vCPUs (Intel Xeon).", "PBEsol+U search for the lowest filling of the orbitals (32 atoms, 8 k-points, spin-polarised, light settings): 51 s on 4 vCPUs (Intel Xeon).", "Together these used 3.1 vCPU-hours."]}}